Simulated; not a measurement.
{"formula": "Ag6ZnIn", "space_group": "R-3", "property": "orbital make-up of the electronic states", "method": {"name": "r²SCAN, with Löwdin's projections of the states", "program": "our DFT code", "known_error": "In our tests on 61 crystals, our DFT code and VASP agreed within 0.05 eV on a centre and 1 point on a share nine times in ten, but another choice of orbitals often changes a share by 10 to 60% of itself, and typically moves a centre by 0.1 eV, or by 0.3 for an early metal's d and 0.7 for a metal's p."}, "notes": ["Our DFT code projects the states on free atoms' orbitals, made orthogonal by Löwdin's method, and our own script averages over energy, so counts and shares are approximate.", "A shell's centre is the mean energy of the middle 80% of its filled states, over all its element's atoms, and its marks are the means around their 10% and 90% points. Its count includes its share of the bonds, so a formally empty shell has one too.", "In our tests against measurement (in arXiv:1505.05245 and arXiv:2007.11150), r²SCAN put the d states of Zn and Cd 1.6 to 3.2 eV too high.", "Energies are from the Fermi level, and states are counted down to −12 eV, or −17 for Zn 3d, In 5s and In 5p. A shell may have gaps between its marks, so its centre is a mean and needn't be a level. Weight in a distant band can pull a mark far out, and the centre too.", "Densities of states are of both spins, and are converged to about 5%, except beside narrow peaks and in dips. Those at the Fermi level are averaged over about 0.1 eV, so beside a steep edge they take in its tail.", "These states are calculated without spin–orbit coupling, which would split In 5p."], "caution": "Some of these results are doubtful; see the notes after them.", "structure": {"cell": {"a": 7.167, "c": 9.748}, "sites": [["Ag", "18f", 0.0168, 0.2535, 0.7382], ["Zn", "3a", 0, 0, 0], ["In", "3b", 0, 0, 0.5]], "relaxed_in": "r²SCAN", "starting_structure": "a calculated one from the Alexandria database"}, "values": {"filled_shells": {"Ag 4d": {"electrons_per_atom": 9.9, "centre_eV": -4.91, "lower_mark_eV": -6.2, "upper_mark_eV": -3.7}, "Zn 3d": {"electrons_per_atom": 10.0, "centre_eV": -7.49, "lower_mark_eV": -7.6, "upper_mark_eV": -7.0}, "In 5s": {"electrons_per_atom": 1.5, "centre_eV": -5.76, "lower_mark_eV": -8.2, "upper_mark_eV": -0.9}, "In 5p": {"electrons_per_atom": 2.7, "centre_eV": -3.24, "lower_mark_eV": -6.2, "upper_mark_eV": -0.5}}, "states_at_the_fermi_level_per_eV_per_atom": 0.32, "mean_states_per_eV_per_atom_in_ranges_from_the_fermi_level": {"−1.5 to 0 eV": 0.3, "−0.3 to 0 eV": 0.31, "0 to 0.3 eV": 0.32, "0 to 1.5 eV": 0.25}, "shares_at_the_fermi_level_percent": {"In 5p": 22, "Ag 4d": 10, "In 5s": 5, "the rest": 63}, "states_at_the_fermi_level_per_eV_per_atom_of_its_element": {"Ag 4d": 0.041, "Zn 3d": 0.006, "In 5s": 0.12, "In 5p": 0.57}}, "ground_state": {"method": "r²SCAN", "program": "our DFT code", "energy_above_hull_meV_per_atom": 103, "magnetic_order": "none"}, "notes_on_the_results": {"notes": ["Within 1.5 eV of the Fermi level the density of states, per eV and atom and averaged over about 0.1 eV, is highest (0.33) at +0.10 eV. Within 1.5 eV of the Fermi level it is lowest (0.16) at +0.90 eV.", "The rest of the states lies in shells that aren't named, such as most elements' outer s, or in no orbital, as between the atoms. At the Fermi level it is so large that the named shells are a poor description. Most metals' empty p shells aren't projected on, so their neighbours' counts and shares take in part of that weight.", "The remaining notes are on the crystal's structure and ground state.", "Started from a learned potential's guess instead, DFT relaxes the crystal into another form, with space group R-3 and 18.28 Å³ per atom, which is 27 meV per atom lower.", "Another structure of this formula, one from Alexandria in space group Cmmm, lies 81 meV per atom below the crystal."]}, "run_times": {"this_property": ["Our DFT code, r²SCAN single point with density of states (8 atoms, 7×7×7 k-mesh, 13×13×13 k-mesh for the density of states): 34 s on 16 vCPUs (Intel Xeon)."]}}